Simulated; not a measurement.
{"formula": "Rh", "space_group": "Fm-3m", "property": "relaxed structure and ground state", "method": {"name": "HSEsol", "program": "dft", "in_general": "The crystal is relaxed with density functional theory in a plane-wave PAW code, using HSEsol, a hybrid of PBEsol with a quarter of exact exchange at short range, with spin. DFT starts from a learned potential's guess (PET-MAD or PET-OMat) where that lies near the starting structure, and from the starting structure too where the guess goes far. A few collinear magnetic orders are tried wherever a moment survives, and the relaxation keeps the starting symmetry unless such an order lowers it. All this is at 0 K, for perfectly ordered crystals, without zero-point energy, spin–orbit coupling, a Hubbard U or long-range dispersion forces. Here r²SCAN relaxes each crystal first and searches its magnetic orders. HSEsol then relaxes it again on a coarser k-mesh, and its energy is corrected to the usual mesh by the change that r²SCAN shows between the two. In HSE06, where we tested it, that leaves an error of about 2 meV per atom in an insulator, and up to 20 in a metal. Where both functionals give a crystal no moments and a gap of over 0.15 eV, and r²SCAN shows that the coarser mesh displaces its structure, that is corrected in the same way.", "caveats": ["HSEsol keeps HSE06's screening length, which HSE06's authors chose partly by its agreement with 13 solids' measured band gaps."]}, "notes": ["HSEsol began from r²SCAN's result, and ran on a coarser k-mesh. Its energy is corrected to the usual mesh by the change that r²SCAN shows between the two, which in a metal leaves it uncertain by 5 to 20 meV per atom."], "structure": {"cell": {"a": 3.749}, "sites": [["Rh", "4a", 0, 0, 0]], "relaxed_in": "HSEsol", "starting_structure": "a measured one from the Crystallography Open Database", "before_relaxation": {"space_group": "Fm-3m", "cell": {"a": 3.803}, "sites": [["Rh", "4a", 0, 0, 0]]}}, "values": {"volume_Å3_per_atom": 13.17, "density_g_per_cm3": 12.97, "formation_energy_eV_per_atom": 0.0, "band_gap_eV": 0.0, "magnetic_order": "none"}, "measured": ["Measured at an unlisted temperature: a = 3.803 Å (Wyckoff, Crystal Structures, volume 1, 1963; COD 9008482). The relaxed volume is 4.2% smaller."], "notes_on_the_results": {"notes": ["Relaxed Rh: space group Fm-3m, 1 atom in the primitive cell, 13.17 Å³ per atom, 12.97 g/cm³", "Neighbours: Rh has 12 Rh at 2.65 Å [cuboctahedron].", "Formation energy: 0.000 eV per atom, from fcc Rh (space group Fm-3m).", "Magnetism: no moments. No lower state with moments came from a search in r²SCAN, or from a start with high spins in HSEsol.", "r²SCAN had relaxed the crystal to 13.72 Å³ per atom.", "Band gap (HSEsol): none, so it is a metal."]}, "run_times": {"this_calculation": ["r²SCAN single point, 7 runs: from 1 s (1 atom, 16×16×16 k-mesh, light settings) to 8 s (2 atoms, 2,048 k-points, spin-polarised, light settings) on 4 vCPUs, summing to 22 s.", "r²SCAN relaxation, 2 runs (1 atom): 4 s (19×19×19 k-mesh, 4 steps) and 4 s (25×25×25 k-mesh, 2 steps) on 4 vCPUs (AMD EPYC).", "HSEsol single point, 3 runs (1 atom, 15×15×15 k-mesh): from 37 s to 2.2 min (spin-polarised) on 16 vCPUs, summing to 3.7 min.", "HSEsol relaxation (1 atom, 15×15×15 k-mesh, 5 steps): 85 s on 16 vCPUs (AMD EPYC).", "Together these used 83 vCPU-minutes."]}}